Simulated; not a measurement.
{"formula": "Sr3OSe2", "space_group": "C2/c", "property": "band gap", "method": {"name": "HSE06, without phonons or spin–orbit coupling, but for the values that name the coupling", "program": "dft", "known_error": "In our tests on 150 semiconductors to which it gave 1 to 4 eV, HSE06 missed the measured gap by 0.3 eV on average, and was up to about 1 eV too narrow in ionic ones."}, "notes": ["In our tests on 16 gaps under 4 eV, HSE06 with the coupling was 0.2 eV narrower than measured on average, and it can be 1 eV narrower in an ionic crystal."], "structure": {"cell": {"a": 6.661, "b": 13.423, "c": 14.751, "beta": 94.46}, "sites": [["Sr", "4e", 0, 0.0118, 0.25], ["Sr", "4e", 0, 0.4008, 0.25], ["Sr", "8f", 0.1862, 0.3255, 0.8684], ["Sr", "8f", 0.2348, 0.0963, 0.5325], ["O", "8f", 0.2225, 0.4959, 0.8391], ["Se", "8f", 0.22, 0.2074, 0.3451], ["Se", "8f", 0.2398, 0.1032, 0.9263]], "relaxed_in": "r²SCAN+rVV10", "starting_structure": "a calculated one from the Alexandria database"}, "values": {"band_gap_eV": 3.57, "gap_type": "direct", "valence_top_at": "Γ", "conduction_bottom_at": "Γ", "least_direct_gap_eV": 3.57, "band_gap_with_spin_orbit_eV": 3.48}, "ground_state": {"method": "r²SCAN+rVV10", "program": "dft", "energy_above_hull_meV_per_atom": 109, "band_gap_eV": 3.17, "magnetic_order": "none"}, "notes_on_the_results": {"notes": ["The gap with spin–orbit coupling is HSE06's, less the 0.09 eV that the coupling takes from the gap in r²SCAN on this structure."]}, "run_times": {"this_property": ["HSE06 single point with band energies (24 atoms, 12 k-points, bands at 4 k-points): 26 s on 32 vCPUs (AMD EPYC).", "r²SCAN single point (24 atoms, 16 k-points): 23 s on 4 vCPUs (Intel Xeon).", "r²SCAN single point (24 atoms, 75 k-points): 21 s on 16 vCPUs (AMD EPYC).", "r²SCAN single point with band energies, 2 runs (24 atoms, 16 k-points): 13 s (bands at 13 k-points) and 16 s (bands at 34 k-points) on 16 vCPUs (AMD EPYC).", "r²SCAN+SOC single point with band energies (24 atoms, 16 k-points, with a search for the band edges over many further k-points): 31 s on 16 vCPUs (AMD EPYC).", "Together these used 37 vCPU-minutes.", "Of these, the runs added for a study of the band edges with spin–orbit coupling (methods run: r²SCAN, r²SCAN+SOC) used 23 vCPU-minutes.", "A calculation may also rest on runs that weren't added for it."]}}